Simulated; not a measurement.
{"formula": "Zr3ZnN", "space_group": "Cmcm", "property": "orbital make-up of the electronic states", "method": {"name": "r²SCAN, with Löwdin's projections of the states", "program": "our DFT code", "known_error": "In our tests on 61 crystals, our DFT code and VASP agreed within 0.05 eV on a centre and 1 point on a share nine times in ten, but another choice of orbitals often changes a share by 10 to 60% of itself, and typically moves a centre by 0.1 eV, or by 0.3 for an early metal's d and 0.7 for a metal's p."}, "notes": ["Our DFT code projects the states on free atoms' orbitals, made orthogonal by Löwdin's method, and our own script averages over energy, so counts and shares are approximate.", "A shell's centre is the mean energy of the middle 80% of its filled states, over all its element's atoms, and its marks are the means around their 10% and 90% points. Its count includes its share of the bonds, so a formally empty shell has one too.", "What a shell has below the lowest energy that is counted, as in the 2s bands of N, O and F, is left out, so its count can be short.", "In our tests against measurement (in arXiv:1505.05245 and arXiv:2007.11150), r²SCAN put the d states of Zn and Cd 1.6 to 3.2 eV too high.", "Energies are from the Fermi level, and states are counted down to −12 eV, or −17 for Zn 3d. A shell may have gaps between its marks, so its centre is a mean and needn't be a level. Weight in a distant band can pull a mark far out, and the centre too.", "Densities of states are of both spins, and are converged to about 5%, except beside narrow peaks and in dips. Those at the Fermi level are averaged over about 0.1 eV, so beside a steep edge they take in its tail.", "The rest of the states lies in shells that aren't named, such as most elements' outer s, or in no orbital, as between the atoms. Most metals' empty p shells aren't projected on, so their neighbours' counts and shares take in part of that weight."], "structure": {"cell": {"a": 3.352, "b": 11.491, "c": 8.885}, "sites": [["Zr", "4c", 0, 0.0499, 0.25], ["Zr", "8f", 0, 0.374, 0.0489], ["Zn", "4c", 0, 0.7442, 0.25], ["N", "4a", 0, 0, 0]], "relaxed_in": "r²SCAN", "starting_structure": "a calculated one from the Materials Project"}, "values": {"filled_shells": {"Zr 4d": {"electrons_per_atom": 3.0, "centre_eV": -1.97, "lower_mark_eV": -5.3, "upper_mark_eV": -0.3}, "Zn 3d": {"electrons_per_atom": 9.9, "centre_eV": -7.18, "lower_mark_eV": -7.3, "upper_mark_eV": -7.1}, "N 2p": {"electrons_per_atom": 4.1, "centre_eV": -4.87, "lower_mark_eV": -5.7, "upper_mark_eV": -3.5}}, "states_at_the_fermi_level_per_eV_per_atom": 0.67, "mean_states_per_eV_per_atom_in_ranges_from_the_fermi_level": {"−1.5 to 0 eV": 0.73, "−0.3 to 0 eV": 0.61, "0 to 0.3 eV": 0.65, "0 to 1.5 eV": 0.53}, "shares_at_the_fermi_level_percent": {"Zr 4d": 82, "N 2p": 1, "Zn 3d": 1, "the rest": 16}, "states_at_the_fermi_level_per_eV_per_atom_of_its_element": {"Zr 4d": 0.91, "Zn 3d": 0.028, "N 2p": 0.048}}, "ground_state": {"method": "r²SCAN", "program": "our DFT code", "energy_above_hull_meV_per_atom": 0, "magnetic_order": "none"}, "notes_on_the_results": {"notes": ["Within 1.5 eV of the Fermi level the density of states, per eV and atom and averaged over about 0.1 eV, is highest (1.04) at −1.10 eV. It stays above half of that from −2.18 to +0.42 eV. Within 1.5 eV of the Fermi level it is lowest (0.43) at +0.60 eV."]}, "run_times": {"this_property": ["Our DFT code, r²SCAN single point with density of states (10 atoms, 484 k-points, 3,200-point k-mesh for the density of states): 28 s on 16 vCPUs (AMD EPYC)."]}}